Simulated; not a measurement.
{"fragment": "cyclo[C(CH3)CH2CH2CHCH]", "formula": "C6H9", "face": "ZrSi₂(021)", "about": "Part of a network of reactions for the thermal atomic layer deposition of ZrSi2 on itself. The slab was cut from the crystal at rev-vdW-DF2's lattice (a = 3.698, b = 14.789, c = 3.674 Å), and is 8.9 Å thick, with its lowest 56% of atoms held and Si outermost. In rev-vdW-DF2 it had the lowest surface energy, by only 2.8%, of 36 endings of 9 low-index faces that aren't polar, each in its smallest cell, at chemical potentials midway between those of the film's equilibria with its two neighbouring solids. In rev-vdW-DF2's tests of this slab with Cl, CO and an adatom, a finer k-mesh than the energies' moved an energy of adsorption by up to 0.02 eV (1.3%), a wider cell (where the site was the same) by 0.03 eV (2.3%), and more held layers by 0.10 eV (7.1%), where the percentages are of those energies' mean size. By rev-vdW-DF2's static energies this ending would take up more Si even at the film's Si-poor limit, so a lone fragment here binds to a face that would probably be partly covered.", "method": "Plane-wave PAW DFT. rev-vdW-DF2 made the structures and vibrations, from starts that learned potentials proposed, and r²SCAN+rVV10, optB88-vdW and RPBE are single points on those structures. optB88-vdW is close kin to rev-vdW-DF2, so their agreement shows little, and RPBE has no dispersion, so it binds large fragments too weakly. A star marks what is adsorbed. Each fragment is alone in its cell on a clean face, where a film that grows is crowded and rough. Energies are electronic, with no zero-point energy unless they say so. The slab is Zr18Si36, with its lowest 30 atoms held, in a cell of 0.92 nm² by 27.5 Å, with a dipole correction. Its k-mesh is 2×2 shifted for structures and 3×3 for energies, which are extrapolated from a Gaussian smearing of 0.2 eV. Each energy had a search for lower electronic states. rev-vdW-DF2's also tested for a magnet, and the other methods have spin only where it found one. Free molecules and solids were relaxed in rev-vdW-DF2 too, in cells and meshes of their own, and each method has one cutoff for them and the slab. Atoms count as bonded within 1.22 times the sum of their covalent radii plus 0.1 Å, and hollows of different stacking aren't told apart. Wavenumbers are with the slab held still, so by the reduced mass the stretch of a bond to one of its atoms is too low, by up to about half where that atom is much the lighter.", "search": "The learned potential PET-MAD relaxed 112 starts, which were made by docking it at random sites. It then tried 96 changes to the lowest. Another learned potential relaxed 144 more starts. DFT relaxed 5 of the proposed structures.", "known_errors": ["Against 9 binding energies of H, O and small molecules on Ru, Rh and Ir, derived from measurements, the mean absolute error was 0.33 eV (29% of the mean size) in rev-vdW-DF2, 0.49 (43%) in r²SCAN+rVV10, 0.33 (29%) in optB88-vdW and 0.29 (25%) in RPBE. In rev-vdW-DF2, all of them were too strong. RPBE's error is mostly that of NH₃ and two alkanes, which it binds too weakly or not at all. In rev-vdW-DF2, 7 differences between them of over 0.2 eV (0.61 on average) were 25% off, and 100% had the right sign. So rev-vdW-DF2 missed our pass mark (0.2 eV and 25%, with differences under 50% off and 85% right in sign). Trends between faces are barely tested. No measured case had a halogen, a precursor or a large ligand, or was on Mo or a compound.", "A random 75 early fragments were searched again, about three times as hard and from another seed. In rev-vdW-DF2 that found a state over 0.1 eV lower (3% of a mean formation energy) in 6 of them, by at most 0.8 eV. The larger ones among them had had about 50 to 65 starts on PET-MAD, where later ones have 112."], "first_starts_that_became_something_else_on_PET-MAD": {"cyclo[C(CH3)CCHCH2CH2]* + H*": 3, "[CH3][C]12[CH][CH]1[CH2][CH2]2*": 2}, "formation_energy_eV": {"reaction": "6 CH4(g) → cyclo[C(CH3)CH2CH2CHCH]* + 7.5 H2(g)", "rev-vdW-DF2": 4.55, "r²SCAN+rVV10": 5.17, "optB88-vdW": 4.5, "RPBE": 6.39, "range": "1.89 eV, 37% of their mean size (0.67 eV without RPBE)", "signs": "agree"}, "in_rev-vdW-DF2": {"bonded": "C to 1 Si", "bonds_to_the_slab_Å": {"C8–Si(s)": [1.95]}, "own_bonds_Å": {"C1–C5": 1.49, "C5–C6": 1.36, "C6–C8": 1.5, "C8–C10": 1.55, "C5–C13": 1.51, "C10–C13": 1.54}, "bader_charge_e": -0.63, "bader_charges_e": {"C1": 0.03, "C5": -0.04, "C6": -0.15, "C8": -0.58, "C10": 0.04, "C13": 0.02}, "work_function_eV": {"clean": 4.95, "with_it": 4.1}, "largest_move_of_a_slab_atom_Å": 0.19, "poses_and_their_eV_above_it_on_the_structures_mesh": [["C to 1 Si and 1 Zr; H to 1 Zr", 0.0], ["C to 1 Si", 0.0], ["C to 1 Si; H to 1 Zr", 0.0]], "structure_Å": "C1 0.00 0.00 2.96; H2 -0.02 1.08 2.73; H3 0.07 -0.07 4.06; H4 -0.95 -0.45 2.64; C5 1.18 -0.67 2.35; C6 1.21 -1.86 1.70; H7 0.34 -2.50 1.52; C8 2.61 -2.33 1.41; H9 2.76 -3.37 1.73; C10 3.49 -1.35 2.23; H11 4.42 -1.04 1.72; H12 3.79 -1.85 3.17; C13 2.58 -0.14 2.55; H14 2.73 0.25 3.57; H15 2.77 0.71 1.87; Si(s) 2.96 -2.40 -0.51"}, "run_times": ["a search for a fragment's poses with the learned potential PET-MAD (69 atoms): 452 s on 16 vCPUs (AMD EPYC).", "relaxations with a learned potential, and not DFT (69 atoms): 26 s on one shared H100.", "rev-vdW-DF2 relaxation of a slab, 6 runs (54 to 69 atoms): 18 to 173 s each on 16 vCPUs (AMD EPYC, Intel Xeon).", "rev-vdW-DF2 single point on a slab, with a search for lower electronic states, 4 runs (54 to 69 atoms): 10 to 330 s each on 16 vCPUs (AMD EPYC, Intel Xeon).", "r²SCAN+rVV10 single point on a slab, with a search for lower electronic states, 2 runs (54 to 69 atoms): 56 to 227 s each on 16 vCPUs (AMD EPYC, Intel Xeon).", "optB88-vdW single point on a slab, with a search for lower electronic states, 2 runs (54 to 69 atoms): 25 to 75 s each on 16 vCPUs (AMD EPYC, Intel Xeon).", "RPBE single point on a slab, with a search for lower electronic states, 2 runs (54 to 69 atoms): 21 to 42 s each on 16 vCPUs (AMD EPYC, Intel Xeon).", "rev-vdW-DF2 force constants of an adsorbate by finite differences in the DFT code, 3 runs (69 atoms): 316 to 653 s each on 16 vCPUs (AMD EPYC, Intel Xeon)."]}